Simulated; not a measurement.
{"what": "The passage of one Fe atom through monolayer 1H-WS₂ with a vacancy of one W and three of its S neighbours (cut from the upper face).", "series": ["Metals through monolayer 1H-WS₂ with a vacancy of one W and three of its S neighbours (cut from the upper face) (the metal changes)", "Fe through openings in monolayer 1H-WS₂ (the opening changes)"], "method": "Plane-wave PAW DFT in our DFT code, with a smooth cutoff about 510 eV, Gaussian smearing of 0.01 eV, a dipole correction and a search for lower electronic states at each minimum and top. Structures, and every value that names no other method, are from r²SCAN+rVV10 on Γ alone, at its own lattice constant. The values of HSE06+rVV10, rev-vdW-DF2, RPBE are single points at those structures, and not their own minima or saddles. HSE06's rVV10 has our DFT code's own fitted damping. RPBE has no dispersion. Each value under energies includes the change that r²SCAN+rVV10 gave on a Γ-centred 3×3 k-mesh. The periodic cell is neutral, with one guest, and the sheet free-standing, with no substrate, metal film or field. Energies are static, with no zero-point or thermal terms, and with collinear spin and no spin–orbit coupling.", "search": "The learned potential PET-MAD-S 1.6 proposed the structures: it dropped the atom on up to ten spots of each face (or of one, where they're alike) and put it at 16 random places in the sheet, all within 2.4 Å of the defect's middle. The minima and tops given here were then relaxed in r²SCAN+rVV10, with every atom free and the cell fixed, the tops by a climbing elastic band. The atom was also dropped into the widest channel in r²SCAN+rVV10 itself. The path is the lowest over all those hops, which may be joined through copies by symmetry. Hops that looked far lower than the highest weren't climbed. No path was tried on which the atom stays behind in place of one of the sheet's, so a lower route may exist. The landings and the path were chosen on the coarser k-mesh. In choosing the deepest minimum, one more within 0.15 eV of the lowest was also compared on the finer one.", "lab_check": "The barriers are unchecked, as we found no measured one for a metal's passage through a known opening. Against related measurements, mostly on supported sheets or bulk crystals, r²SCAN+rVV10 missed two of our marks. Taking a top under the free atom's energy plus 0.3 eV as passable, it gave 4 of 5 reported outcomes (3 of them inferred with DFT's help), but not the only one that was blocked, Au at bilayer silica. For K on graphene it gave a binding 46% (0.46 eV) stronger, and a height just over 7% lower, than those on graphite, against marks of 25% and 7%. It met our marks on 6 bond lengths in graphene's holes (1.2% off on average; 4 are EXAFS fits of N-doped carbon powders) and on adatoms' sites and magnetism (5 of 6 right, but not Co's site).", "known_errors": "The search can miss a lower path or minimum. A second one, with other random starts and twice the effort, moved 5 of 58 random cases' barriers by over 0.1 eV: one down by 0.4 eV (53%), and four up by 8 to 14%. Another learned potential led DFT to a barrier over 0.1 eV lower in 2 of 27 (by 4 to 5%), and to such a deeper minimum in 1 of 28 (by 7% of its binding). Cells about twice as large moved 10 barriers by 0.05 eV on average (1.5% of their mean, but 45% of the smallest), and their binding energies by up to 7%, though the cases that depend most on the k-mesh weren't among them. In 4 cases VASP, on the same structures, differed by up to 0.02 eV in the barrier (at most 8%) and up to 0.13 eV in the binding energy (29% of that one).", "definitions": "A minimum counts if the guest has pulled none of the sheet's atoms from its place and lies within 3.2 Å of the defect's axis, or else only where no other was found. A landing is the lowest such one that an atom dropped from that side relaxed into, which can lie within the sheet, or at which the proposed paths stopped at over 2.1 Å from the middle on that side, if the way from there has the same top. A barrier is the path's top over that landing, so it leaves out the energy to get away again afterwards. The binding energy is the free atom's and the empty sheet's, less that of the deepest minimum that counts, which needn't lie on the path. A height is over the sheet's middle plane, as that lies about the atom. The solid metal is bcc Fe.", "empty_sheet": {"cell": "W26S51", "unstrained_lattice_constant_A": 3.17, "faces_are_alike": false, "widest_straight_channel_radius_to_the_nuclei_A": 1.7, "cell_moment_muB": {"r²SCAN+rVV10": 0.0, "HSE06+rVV10": 0.0, "rev-vdW-DF2": 0.0, "RPBE": 0.0}, "highest_filled_and_lowest_empty_level_from_the_upper_vacuum_eV": {"r²SCAN+rVV10": [-5.67, -4.69], "HSE06+rVV10": [-5.92, -4.55]}, "about": "This is the lowest form that was found from starts near the plain cut. One whose atoms have hopped to other sites could be lower.", "largest_move_as_the_opening_relaxed_A": 2.45, "rebuilt": "Its lowest form that was found, which is used here, has moved one S from a height of -1.6 to 0.8 Å."}, "free_atom_moment_muB": {"r²SCAN+rVV10": 4.0, "HSE06+rVV10": 4.0, "rev-vdW-DF2": 4.0, "RPBE": 4.0}, "outcome": "From above the atom relaxes as far as it does from below, so no barrier was found on the way in. What holds it back is the depth of its minimum. From below, another drop stopped further out, at a height of -2.4 Å and 3.0 eV higher in r²SCAN+rVV10, and the hop in from there wasn't climbed. In r²SCAN+rVV10 the opening holds the atom 3.8 eV more tightly than the perfect sheet does, so getting away costs more than passing.", "energies": {"barrier_from_above_eV": {"r²SCAN+rVV10": 0.0}, "barrier_from_below_eV": {"r²SCAN+rVV10": 0.0}, "binding_energy_eV": {"r²SCAN+rVV10": 5.41, "HSE06+rVV10": 4.53, "rev-vdW-DF2": 5.65, "RPBE": 5.0}, "deepest_minimum_over_the_solid_metal_eV": {"r²SCAN+rVV10": -0.53}, "deepest_minimum_over_an_adatom_on_the_perfect_sheet_eV": {"r²SCAN+rVV10": -3.76, "HSE06+rVV10": -3.91, "rev-vdW-DF2": -3.7, "RPBE": -3.79}}, "agreement": {"binding_energy": "The 4 functionals span 1.12 eV (21% of r²SCAN+rVV10's value), and agree on the sign."}, "landing_from_above": {"height_A": -0.22, "nearest_neighbours_A": {"S": [2.22, 2.23, 2.24], "W": [3.01, 3.02, 3.05, 3.13]}, "guest_hirshfeld_moment_muB": 2.7, "guest_bader_charge_e": 0.68, "largest_move_of_a_sheet_atom_A": 0.62, "cell_moment_muB": {"r²SCAN+rVV10": 2.0, "HSE06+rVV10": 2.0, "rev-vdW-DF2": 2.0, "RPBE": 2.0}, "highest_filled_and_lowest_empty_level_from_the_upper_vacuum_eV": {"r²SCAN+rVV10": [-5.69, -5.47], "HSE06+rVV10": [-5.99, -5.41]}}, "landing_from_below": {"height_A": -0.21, "nearest_neighbours_A": {"S": [2.22, 2.23, 2.24], "W": [3.01, 3.02, 3.05, 3.13]}, "guest_hirshfeld_moment_muB": 2.7, "guest_bader_charge_e": 0.68, "largest_move_of_a_sheet_atom_A": 0.62, "cell_moment_muB": {"r²SCAN+rVV10": 2.0, "HSE06+rVV10": 2.0, "rev-vdW-DF2": 2.0, "RPBE": 2.0}, "highest_filled_and_lowest_empty_level_from_the_upper_vacuum_eV": {"r²SCAN+rVV10": [-5.69, -5.47], "HSE06+rVV10": [-5.99, -5.41]}}, "structures": {"about": "Cartesian positions in Å, from r²SCAN+rVV10, of the guest and of 24 of the sheet's atoms about its way.", "cell": [[14.265, 8.236, 0.0], [-14.265, 8.236, 0.0], [0.0, 0.0, 17.0]], "empty": ["W 3.17 0.02 -0.01", "S 4.71 -0.87 1.56", "S 4.72 -0.92 -1.58", "S -2.96 1.71 1.44", "S -3.17 1.83 -1.69", "S 1.16 -0.67 0.84", "W -1.57 2.78 -0.19", "S 0.06 1.61 -1.25", "S -1.55 4.51 1.47", "W 1.62 2.80 -0.10", "S 3.09 1.85 1.53", "S 3.17 1.78 -1.62", "W -1.62 -2.80 -0.10", "S -0.05 -3.60 1.53", "S 0.05 -3.64 -1.62", "W 1.57 -2.75 -0.01", "S 3.10 -3.64 1.56", "S 3.16 -3.63 -1.58", "S -3.17 -3.63 1.51", "S -3.15 -3.70 -1.64", "S -4.68 -0.91 1.47", "S -4.79 -0.91 -1.67", "W -3.19 -0.04 -0.19", "S -1.36 -0.86 -1.25"], "landing_from_above": ["Fe -0.07 -0.09 -0.19", "W 3.08 -0.04 0.02", "S 4.69 -0.87 1.57", "S 4.67 -0.92 -1.55", "S -3.00 1.72 1.47", "S -3.16 1.82 -1.67", "S 1.30 -0.77 1.44", "W -1.54 2.68 -0.14", "S 0.08 1.67 -1.57", "S -1.54 4.47 1.47", "W 1.56 2.74 -0.10", "S 3.07 1.83 1.52", "S 3.14 1.74 -1.60", "W -1.60 -2.68 -0.13", "S -0.06 -3.56 1.50", "S 0.06 -3.60 -1.60", "W 1.57 -2.65 0.01", "S 3.10 -3.62 1.57", "S 3.14 -3.58 -1.56", "S -3.13 -3.58 1.48", "S -3.14 -3.67 -1.65", "S -4.63 -0.91 1.46", "S -4.74 -0.89 -1.66", "W -3.08 -0.03 -0.16", "S -1.47 -0.92 -1.69"], "landing_from_below": ["Fe -0.07 -0.09 -0.19", "W 3.08 -0.03 0.02", "S 4.69 -0.87 1.57", "S 4.67 -0.92 -1.55", "S -3.00 1.71 1.47", "S -3.16 1.82 -1.67", "S 1.31 -0.77 1.44", "W -1.54 2.68 -0.14", "S 0.08 1.67 -1.57", "S -1.54 4.47 1.47", "W 1.56 2.74 -0.10", "S 3.07 1.83 1.52", "S 3.14 1.75 -1.60", "W -1.60 -2.67 -0.13", "S -0.06 -3.56 1.50", "S 0.06 -3.60 -1.60", "W 1.57 -2.65 0.01", "S 3.10 -3.62 1.57", "S 3.14 -3.58 -1.56", "S -3.13 -3.58 1.48", "S -3.14 -3.67 -1.65", "S -4.63 -0.91 1.46", "S -4.74 -0.89 -1.66", "W -3.08 -0.03 -0.16", "S -1.47 -0.92 -1.69"]}, "run_times": ["relaxation with r²SCAN+rVV10 in our DFT code (3 atoms): 5 s on 8 vCPUs (AMD EPYC).", "starting structures, relaxed by the learned potential PET-MAD-S 1.6 (77 atoms): 60 s on 4 vCPUs (AMD EPYC).", "r²SCAN+rVV10 relaxations in our DFT code, with searches for lower electronic states, 31 runs (77 to 78 atoms): 67 to 1,166 s each on 16 vCPUs (AMD EPYC, Intel Xeon, Intel Xeon 6975P-C).", "a search for resting places and paths, by the learned potential PET-MAD-S 1.6 (78 atoms): 194 s on 8 vCPUs (Intel Xeon).", "single points in our DFT code, with searches for lower electronic states, by r²SCAN+rVV10, rev-vdW-DF2, RPBE, 6 runs (1 to 78 atoms): 396 to 1,268 s each on 16 vCPUs (AMD EPYC, Intel Xeon 6975P-C).", "HSE06+rVV10 single point in our DFT code, started from r²SCAN+rVV10's, with searches for lower electronic states, 3 runs (78 atoms): 47 to 63 s each on one H100.", "HSE06+rVV10 single point in our DFT code, started from r²SCAN+rVV10's, with searches for lower electronic states, 2 runs (1 to 77 atoms): 28 to 38 s each on one H200.", "r²SCAN+rVV10 relaxation of the solid metal in our DFT code (1 atoms): 9 s on 8 vCPUs (AMD EPYC)."]}